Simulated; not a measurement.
{"formula": "Hf7ZrO16", "space_group": "P1", "property": "barrier to an ion's migration", "of": {"ion": "O", "charge": -2, "mechanism": "vacancy", "path": "the easiest"}, "method": {"name": "HSE06 in a supercell, on paths from nudged elastic bands in the learned potential PET-MAD", "program": "The DFT code, with UPET 0.3.1 and ASE 3.30 for the paths", "known_error": "In our tests on 21 barriers of charged defects in insulators, nearly all of them vacancies, HSE06 missed the measured one by 0.16 eV on average and was too low in 17, where r²SCAN missed by 0.13 eV."}, "notes": ["The barrier is the least energy, above the lowest form of one isolated vacancy, at which the hops that were found join into an endless path. The energy to make the vacancy, its binding to other defects, and zero-point motion are left out.", "The supercell has 96 atoms and repeats every 10.1 Å, with the crystal's lattice held. The vacancy is made by removing O²⁻, against a uniform background charge, so no polaron goes with it. The lattice is r²SCAN's, and HSE06's own could give another barrier. The potential has no notion of charge, so its own energies may be those of another charge.", "The potential's own figures come from structures that the learned potential PET-MAD relaxed and DFT didn't. The potential was trained on r²SCAN, and has no notion of charge.", "HSE06 samples the supercell's whole zone with one special k-point.", "An element's sites are numbered in the order in which the structure lists them.", "The search follows a limited number of forms and hops, and can miss a lower path.", "Fixed settings of the search for hops, unless a run says otherwise: BFGS relaxes the defect's forms to 0.015 eV/Å or for 150 steps, whichever comes first. Each hop is first relaxed halfway along, in up to 5 of the roomiest ways past the atoms in between. Only hops that may bear on a barrier, and a few more, get a band, by one of those ways. Another way gets one only if its middle lies below that band's top, so a lower way can be missed. A band starts with 5 to 9 images between its ends, and has springs of 1 eV/Å² and the improved tangent. FIRE moves it to 0.3 eV/Å or for 25 steps, and then, with its top image climbing and looser limits for the others, to 0.04 eV/Å or for 80 steps. A band that passes a resting place is split there. A top image that hasn't settled is then moved on its own, by BFGS. A hop is given up if its ends relax to other places, if over 0.12 eV/Å is left on its top image, or if an atom jumps over 2.2 Å between images. In a larger cell BFGS relaxes each form and saddle to 0.01 eV/Å or for 110 steps, with a saddle kept from moving along its band. Any band still running 120 minutes into the search is stopped, and so is any relaxation at 180 minutes.", "Fixed settings of DFT's correction of a hop: it takes up to 10 quasi-Newton steps, which start from the potential's force constants and move no atom over 0.2 Å. They end once the next is predicted to change the energy by under 0.02 eV, or 0.06 after the last that is allowed, and that change is added. A saddle whose first forces reach 0.15 eV/Å (rms) is also tested by a step off it, if any step is left. HSE06 takes its own such steps after the semilocal functional's, from that one's geometry and force constants wherever it has settled the cell.", "The values leave out spin–orbit coupling.", "The remaining notes are on the crystal's structure and ground state.", "The gap in r²SCAN is typically 20 to 30% too narrow, by our tests."], "caution": "Some of these results are doubtful; see the notes after them.", "structure": {"cell": {"a": 7.137, "b": 7.146, "c": 7.276, "alpha": 119.25, "beta": 119.16, "gamma": 90.33}, "sites": [["Hf", "1a", 0, 0, 0], ["Hf", "1a", 0.0167, 0.0165, 0.4999], ["Hf", "1a", 0.0326, 0.5323, 0.5653], ["Hf", "1a", 0.0493, 0.5493, 0.065], ["Hf", "1a", 0.4997, 0.4991, 0.0001], ["Hf", "1a", 0.5324, 0.0313, 0.5646], ["Hf", "1a", 0.5497, 0.0486, 0.0646], ["Zr", "1a", 0.5174, 0.5161, 0.5013], ["O", "1a", 0.0004, 0.8604, 0.6645], ["O", "1a", 0.1216, 0.3709, 0.7642], ["O", "1a", 0.1782, 0.928, 0.3012], ["O", "1a", 0.1861, 0.5481, 0.398], ["O", "1a", 0.3207, 0.1787, 0.1639], ["O", "1a", 0.3693, 0.7268, 0.8975], ["O", "1a", 0.389, 0.1384, 0.8005], ["O", "1a", 0.4096, 0.6602, 0.2634], ["O", "1a", 0.5011, 0.359, 0.6654], ["O", "1a", 0.6224, 0.8726, 0.7653], ["O", "1a", 0.6784, 0.4272, 0.2992], ["O", "1a", 0.6877, 0.0481, 0.3991], ["O", "1a", 0.8202, 0.6811, 0.1643], ["O", "1a", 0.8688, 0.2279, 0.8988], ["O", "1a", 0.8918, 0.6402, 0.802], ["O", "1a", 0.9104, 0.1598, 0.2646]], "relaxed_in": "r²SCAN", "starting_structure": "an ordered model of a disordered alloy, made by putting other elements into a structure from the Materials Project or the Crystallography Open Database and relaxing it with the learned potential PET-OMat"}, "values": {"barrier_eV": 0.64, "path_crosses_the_crystal": "along [1 −1 0]", "hops_calculated_in_DFT": [{"between": "O14 and O9", "length_Å": 2.81, "saddle_above_the_lowest_form_eV": 0.58}, {"between": "O14 and O1", "length_Å": 2.81, "saddle_above_the_lowest_form_eV": 0.58}, {"between": "O13 and O4", "length_Å": 2.81, "saddle_above_the_lowest_form_eV": 0.61}, {"between": "O9 and O13", "length_Å": 2.72, "saddle_above_the_lowest_form_eV": 0.61}, {"between": "O12 and O5", "length_Å": 2.81, "saddle_above_the_lowest_form_eV": 0.61}, {"between": "O14 and O4", "length_Å": 2.71, "saddle_above_the_lowest_form_eV": 0.62}, {"between": "O9 and O6", "length_Å": 2.81, "saddle_above_the_lowest_form_eV": 0.63}, {"between": "O13 and O12", "length_Å": 2.81, "saddle_above_the_lowest_form_eV": 0.64}, {"between": "O4 and O5", "length_Å": 2.83, "saddle_above_the_lowest_form_eV": 0.64}, {"between": "O1 and O6", "length_Å": 2.82, "saddle_above_the_lowest_form_eV": 0.64}, {"between": "O14 and O12", "length_Å": 2.72, "saddle_above_the_lowest_form_eV": 0.64}, {"between": "O1 and O13", "length_Å": 2.72, "saddle_above_the_lowest_form_eV": 0.66}, {"between": "O1 and O5", "length_Å": 2.72, "saddle_above_the_lowest_form_eV": 0.67}, {"between": "O9 and O5", "length_Å": 2.73, "saddle_above_the_lowest_form_eV": 0.67}, {"between": "O4 and O6", "length_Å": 2.71, "saddle_above_the_lowest_form_eV": 0.68}, {"between": "O12 and O6", "length_Å": 2.72, "saddle_above_the_lowest_form_eV": 0.69}], "energy_above_the_lowest_form_eV": {"O14": 0.0, "O9": 0.03, "O1": 0.04, "O13": 0.04, "O4": 0.05, "O12": 0.05, "O6": 0.05, "O5": 0.07, "O7": 0.16, "O3": 0.16, "O11": 0.17, "O16": 0.18, "O2": 0.21, "O10": 0.21, "O8": 0.22, "O15": 0.25}, "neighbours_of_the_moving_ion": {"at_the_limiting_saddle": "1 Zr at 2.00 Å and 1 Hf at 2.02 Å", "nearest_other_atom_there": "O at 2.52 Å", "nearest_Zr_there_had_they_not_moved": "1.84 Å", "nearest_Zr_when_it_is_on_its_lattice_site": "1 at 2.15 Å"}, "by_the_learned_potential_alone": {"barrier_without_size_correction_eV": 0.72, "energies_along_the_limiting_hop_without_size_correction_eV": [0.08, 0.49, 0.74, 0.69, 0.6, 0.31, 0.12], "limiting_hop_bows_by_Å": 0.3}}, "ground_state": {"method": "r²SCAN", "program": "dft", "energy_above_hull_meV_per_atom": 20, "magnetic_order": "none"}, "notes_on_the_results": {"notes": ["As the potential relaxes it in this supercell, without DFT, the vacancy is lowest at O14. It is 0.04 eV higher at O1, 0.04 eV higher at O13, 0.06 eV higher at O12 and 0.07 eV higher at O9.", "The barrier isn't corrected for the strain between the defect and its periodic copies, which is often worth 0.1 eV. The potential's correction, from a cell of 288 atoms (12.7 Å), wasn't applied, since its energies shift there against each other by up to 0.16 eV, which for an anion's vacancy may come from a change of its charge in the potential, and not from strain. By a sum over point charges, the charge's interaction with its copies makes the barrier too high by about 0.5 eV divided by the static permittivity, which wasn't calculated.", "For comparison, r²SCAN by the DFT code puts the limiting saddle 0.68 eV above the same form of the vacancy, in the same supercell, where HSE06 has 0.64. r²SCAN's forces were already small for the saddle, which it left as the potential had relaxed it.", "On the vacancy as r²SCAN had relaxed it, HSE06 found forces of 0.08 eV/Å (rms), and took 1 step, which moved atoms by up to 0.02 Å. On the saddle as the potential had relaxed it, HSE06 found forces of 0.12 eV/Å (rms), and took 1 step, which moved atoms by up to 0.07 Å.", "Of 120 candidate hops, the potential has a finished band for 56. With no correction for the cell's size, it has the limiting hop's top at 0.74 eV. The lowest hops that this calculation left to the potential are one from O13 to O3, of 2.53 Å, with its top at 0.72 eV; one from O9 to O7, of 2.52 Å along [1 2 −1], at 0.73 eV; one from O12 to O16, of 2.53 Å along [2 1 −1], at 0.76 eV. Those with no finished band include one from O9 to O3, of 2.79 Å, whose roughly relaxed middle lies at 1.82 eV.", "HSE06's barrier was sought only for the easiest path. In the semilocal functional, the easiest path takes 0.66 eV, and joining hops into one network in all three directions takes 0.81 eV, by a calculation that rests partly on structures which only the potential relaxed.", "In the supercell the potential has 0.73 eV for the saddle that limits its own easiest path, and on the same structures, with no atom moved, a second potential, PET-OMat, has 0.71 eV."]}, "run_times": {"this_property": ["HSE06 single point, 65 runs: from 25 s (24 atoms, 12 k-points) to 2.4 min (95 atoms, 1 k-point, charged cell) on 16 vCPUs (AMD EPYC), summing to 98 min.", "r²SCAN single point, 41 runs: from 19 s (24 atoms, 12 k-points) to 60 s (95 atoms, 1 k-point, charged cell) on 4 vCPUs (AMD EPYC), summing to 33 min.", "The learned potential PET-MAD, relaxations and nudged elastic bands for a vacancy's hops, then single points of the smaller cell in PET-OMat (95 atoms, at least 56 paths, minima and saddles relaxed again with 287 atoms): 32 min on 16 vCPUs (AMD EPYC).", "The learned potential PET-MAD, finite-difference Hessian to precondition DFT's steps, 32 runs (95 atoms): 70 s to 2.0 min each on 4 vCPUs, summing to 50 min.", "Together these used 40 vCPU-hours."]}}